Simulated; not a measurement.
{"formula": "NaAgInF6", "space_group": "P4_2nm", "property": "effective masses", "method": {"name": "r²SCAN without spin–orbit coupling or phonons, as the bare bands' conductivity masses, averaged over each edge's carriers at 300 K", "program": "The DFT code and BoltzTraP2 26.3.1"}, "notes": ["A carrier's mass is the harmonic mean over directions.", "The distance to the next band is the least at one k-point, among the states within 0.1 eV of the edge.", "The masses are averaged over magnetic domains.", "Spin–orbit coupling on its heavy atoms can change the masses markedly.", "Spin–orbit coupling splits a degenerate valence top, and can make the holes' density-of-states mass lighter.", "The moments are held in their order, which a real crystal may have lost at 300 K. Another order, even of nearly the same energy, can halve or double a heavy mass.", "Values are capped at 50 mₑ. A heavier mass is only rough, and the interpolation's noise can make it far too light.", "The remaining notes are on the crystal's structure and ground state.", "r²SCAN can choose the wrong magnetic order, or give one to a crystal that really has none."], "caution": "Some of these results are doubtful; see the notes after them.", "structure": {"cell": {"a": 4.95, "c": 10.475}, "sites": [["Na", "2a", 0, 0, 0], ["Ag", "2a", 0, 0, 0.3318], ["In", "2a", 0, 0, 0.6641], ["F", "4c", 0.19, 0.19, 0.5124], ["F", "4c", 0.1997, 0.1997, 0.8202], ["F", "4c", 0.2077, 0.2077, 0.1668]], "relaxed_in": "r²SCAN", "starting_structure": "a calculated one from the Alexandria database"}, "values": {"electron_mass_mₑ": 17, "electron_masses_by_direction_mₑ": {"in the ab plane": 13, "along c": 42}, "electron_density_of_states_mass_mₑ": 9.1, "effective_density_of_conduction_states_at_300_K_per_cm3": 6.9e+20, "distance_to_the_next_conduction_band_of_its_spin_eV": 0.0, "hole_mass_mₑ": "over 50", "hole_masses_by_direction_mₑ": {"in the ab plane": "over 50", "along c": "over 50"}, "hole_density_of_states_mass_mₑ": 34, "effective_density_of_valence_states_at_300_K_per_cm3": 4.9e+21, "distance_to_the_next_valence_band_of_its_spin_eV": 0.0}, "ground_state": {"method": "r²SCAN", "program": "dft", "energy_above_hull_meV_per_atom": 36, "magnetic_order": "antiferromagnetic"}, "notes_on_the_results": {"notes": ["Holes: 570 mₑ in the ab plane and 160 along c, with a harmonic mean of 310. Their density-of-states mass, with all bands and valleys, is 33.7 mₑ. Two bands of one spin meet at the edge, to within 5 meV.", "The gap of these bands, 0.69 eV, is well under HSE06's, 2.50, so their edges may be other states than the real ones, or have other shapes.", "The magnetic cell is twice as large as the crystal's primitive cell. That folds the bands, so the next band can be the same one, brought from another wavevector.", "The remaining notes are on the crystal's structure and ground state.", "Without a U, the gap in r²SCAN of a compound with moments on an open d shell can be several times too narrow."], "on_the_method": {"known_error": "We have no test on magnets or on bands as narrow as its electrons' and holes', whose masses depend strongly on the functional, and whose real carriers often hop as small polarons."}}, "run_times": {"this_property": ["r²SCAN single point with band energies, 7 runs (36 atoms, 72 k-points, spin-polarised): from 54 s (bands at 78 k-points) to 6.8 min (bands at 160 k-points) on 16 vCPUs, summing to 24 min.", "BoltzTraP2, band interpolation and Boltzmann transport (36 atoms, 12 bands, 84 irreducible k-points): 6 s on 4 vCPUs (Intel Xeon).", "Together these used 6.3 vCPU-hours."]}}